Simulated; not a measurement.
{"formula": "Sr2GeO4", "space_group": "P2_1/c", "property": "point defect", "of": {"defect": "Cl on O's site", "site": ["O", "4e", 0.1437, 0.1693, 0.1379]}, "method": {"name": "HSE06 supercell at one k-point, with the atoms relaxed from where r²SCAN left them after a search in PBEsol, and corrected for its size, with r²SCAN's changes of energy in a larger supercell of 252 atoms", "program": "VASP 6.6.1, with our DFT code for the band gap and the permittivities, and pydefect 0.10.1 for the correction", "known_error": "Twenty donors' levels were 0.13 eV from measured ones on average, but the eight deeper than 0.1 eV were 0.3 off and the worst 1.2; those tests had no larger supercell and no relaxation in the hybrid."}, "notes": ["Only the nearest neighbours are listed, so longer bonds may be left out. An element's sites are numbered in the order in which the structure lists them.", "The remaining notes are on the crystal's structure and ground state.", "The gap in r²SCAN is typically 20 to 30% too narrow, by our tests."], "caution": "Some of these results are doubtful; see the notes after them.", "structure": {"cell": {"a": 5.843, "b": 7.218, "c": 11.095, "beta": 116.92}, "sites": [["Sr", "4e", 0.0193, 0.0028, 0.3002], ["Sr", "4e", 0.2994, 0.6535, 0.571], ["Ge", "4e", 0.347, 0.217, 0.5821], ["O", "4e", 0.1437, 0.1693, 0.1379], ["O", "4e", 0.2653, 0.1709, 0.9253], ["O", "4e", 0.2754, 0.5176, 0.061], ["O", "4e", 0.3268, 0.7472, 0.3081]], "relaxed_in": "r²SCAN", "starting_structure": "a calculated one from the Materials Project"}, "values": {"host_band_gap_eV": 5.53, "stable_charges": [1, -1], "transition_levels": [{"charges": "+1/-1", "above_valence_band_eV": 4.4, "below_conduction_band_eV": 1.13}]}, "ground_state": {"method": "r²SCAN", "program": "our DFT code", "energy_above_hull_meV_per_atom": 0, "magnetic_order": "none"}, "notes_on_the_results": {"notes": ["Charges from +1 to −1 were calculated, in a supercell of 112 atoms whose images lie 12.3 Å apart. There, at one mean-value k-point, away from Γ, VASP relaxed 38 defect structures with PBEsol, and then, with r²SCAN, the best at each charge that the defect held. A relaxation stops, often at its first step in the second functional, once it is predicted to gain under 4 meV more in the first or 8 meV in the second, and that gain is counted. One that runs out of steps may have up to 50 meV left. The size correction (after Kumagai and Oba) uses a static permittivity of 11.3 to 13.6 by axis. Each of three sites of O had its own search through the charges. The numbers here are for the site O1, on which the defect costs least in r²SCAN, to within 0.05 eV, at a charge of 0. Of the four sites that O has, only three were calculated.", "VASP then relaxed the perfect cell and four of the defect's structures in HSE06, on the same lattice. The perfect cell's atoms moved by up to 0.03 Å, which gained 0.08 eV, and the defect's structures were given the same moves beforehand. The valence-band top is the perfect cell's highest level, moved by r²SCAN's step from its k-point to the true top. The gap of 5.53 eV is HSE06's by our DFT code on r²SCAN's structure, plus the 0.01 eV by which relaxing widened it at the cell's k-point.", "With r²SCAN, VASP also relaxed the states that are stable or nearly so in a larger supercell, of 252 atoms whose images lie 15.6 Å apart, and corrected them likewise. That changed their energies by +0.04 eV at +1, 0.00 eV at 0 and +0.10 eV at −1. HSE06 wasn't run in that cell, and its energies at those charges are given the same changes.", "As the Fermi level rises through the gap, the defect's charge goes from +1 to −1. (+1/−1) lies 4.40 eV above the valence-band top and 1.13 eV below the conduction-band bottom. It takes more than one electron at once (negative U), and there the charge 0 lies 0.35 eV higher.", "Counting from the valence-band top, the study from r²SCAN's energies, in HSE06's gap of 5.52 eV on r²SCAN's structure, has (+1/0) at 4.02 eV; (0/−1) unsettled at 4.69 eV. That study's energy at a charge of 0 isn't plain r²SCAN's, whose self-interaction tends to spread a carrier. The trapped electron's energy is taken from its orbital, as calculated in the same structure without that carrier. Not all of that study's levels are settled.", "At a charge of +1, it has 1 Ge at 2.71 Å, 5 Sr at 2.78 to 3.48 Å and 5 O at 2.98 to 3.20 Å, where O had 1 Ge at 1.76 Å, 5 Sr at 2.53 to 3.64 Å and 5 O at 2.75 to 3.17 Å, and one Ge atom has moved 1.0 Å away from the defect's site. At a charge of −1, it has 4 Sr at 2.60 to 3.05 Å, 1 Ge at 2.66 Å and 2 O at 3.02 to 3.12 Å, where O had 1 Ge at 1.76 Å, 4 Sr at 2.53 to 2.80 Å and 2 O at 2.75 to 3.17 Å, and lies 0.5 Å off the site, and one O atom has moved 1.4 Å away from the defect's site.", "The defect's own relaxation in HSE06 gained 0.01 eV at +1, 0.02 eV at 0 and 0.02 eV at −1. With self-interaction taken out, the study in r²SCAN traps an electron 1.50 eV from the conduction-band bottom, at a charge of 0. Methods can differ by half an eV or more on such a carrier, even on one structure.", "The following capture's numbers are only for information, and aren't settled, since one of its two states isn't counted as stable. At a charge of −1 the defect can capture a hole from the valence-band top, which frees 4.05 eV. The atoms then rearrange, by 13.5 amu^½ Å in mass-weighted distance, and give 1.99 eV to phonons, so the emission peaks at 2.06 eV. Of that relaxation, 0.35 eV is the correction for the cell's size, mostly for the ions' polarisation beyond it. The motion and its forces are only those within the cell. An atom moves by 1.5 Å or more, so that distance is too long if a like site lies nearer. By the forces that set off that motion, the phonons' mean energy is 44 meV, and so the Huang–Rhys factor is 45. That makes the band 0.70 eV wide at half its height in the cold, and 0.84 eV at 300 K. The two states' parabolas cross 0.53 eV up, which is the classical barrier to capture without light. Any error in HSE06's gap passes into these energies. This capture is at the level (0/−1), 4.05 eV above the valence-band top and 1.48 eV below the conduction-band bottom. That isn't among the levels above, since the state at a charge of 0 misses being stable by 0.35 eV where it comes nearest. In that state, with one unpaired electron and 60% of the atoms' spin on one Ge and one O, it has 1 Ge at 2.70 Å, 5 Sr at 2.72 to 3.50 Å and 5 O at 2.94 to 3.16 Å, where O had 1 Ge at 1.76 Å, 5 Sr at 2.53 to 3.64 Å and 5 O at 2.75 to 3.17 Å, and one O atom has moved 0.9 Å towards the defect's site.", "The levels on the other sites are only for information, and are from r²SCAN's energies in the first supercell, counted from HSE06's valence-band top. On O4 it costs 0.83 eV more in mid-gap, and has (+1/−1) at 3.99 eV. On O3 it costs 0.88 eV more in mid-gap, and has (+1/−1) at 4.09 eV.", "HSE06 often makes so wide a gap too narrow, by a few tenths of an eV or, in the widest, by over 2 eV, so levels may lie further from one edge or both than is given, and one just inside the true gap may be missed.", "Another form of this crystal is 1 meV per atom lower, so this one may be unstable to a distortion that this supercell can't hold."]}, "run_times": {"this_property": ["Our DFT code, r²SCAN single point (28 atoms, 24 k-points): 16 s on 4 vCPUs (AMD EPYC).", "Our DFT code, HSE06 single point with band energies (28 atoms, 18 k-points, bands at 7 k-points): 3.9 min on 16 vCPUs (AMD EPYC).", "Our DFT code, r²SCAN single point with band energies (28 atoms, 48 k-points, bands at 4 k-points): 10 s on 16 vCPUs (AMD EPYC).", "Our DFT code, r²SCAN DFPT Γ-point phonons, permittivity and Born charges with their ground state (28 atoms, 24 k-points, further k-points of its own for the field's response): 3.1 min on 4 vCPUs (Intel Xeon 6975P-C).", "pydefect, finite-size charge corrections, 46 runs: 2 to 4 s each on 4 vCPUs, summing to 2.0 min.", "Its runs, timed or not, include those on the perfect crystal, and the semilocal search for the defect's structures."]}}